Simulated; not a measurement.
{"formula": "CaFeRhGe2", "space_group": "I-4m2", "property": "magnetic moments under pressure", "method": {"name": "r²SCAN, from cells of slightly less and more volume with the shape and atoms relaxed, at 0 K", "program": "dft", "known_error": "In our tests of r²SCAN on three strongly magnetic metals, the net moment's fall with pressure was within 12% of the measured one in two of them, but three times too small in YFe₂, and in 29 crystals whose d ln m/d ln V was 1 or more, another meta-GGA found no magnetic order in half, and typically differed by a factor of two in the rest."}, "notes": ["The remaining notes are on the crystal's structure and ground state.", "r²SCAN puts the magnetic metals Cr, Fe and Co too low in energy beside many of their compounds, so one that has been made can seem unstable, most of all where that element is among its competing phases.", "r²SCAN can give a metal moments that are too large, or that the real one lacks, and can choose the wrong order."], "caution": "The crystal's structure or ground state is in some doubt; see the notes after the results.", "structure": {"cell": {"a": 4.046, "c": 10.683}, "sites": [["Ca", "2a", 0, 0, 0], ["Fe", "2c", 0, 0.5, 0.25], ["Rh", "2d", 0, 0.5, 0.75], ["Ge", "4e", 0, 0, 0.3786]], "relaxed_in": "r²SCAN", "starting_structure": "a calculated one, made by putting other elements into a structure from the Materials Project or the Crystallography Open Database and relaxing it with the learned potential PET-OMat"}, "values": {"log_moment_slope_with_log_volume": 0.66, "hydrostatic_bulk_modulus_GPa": 100}, "ground_state": {"method": "r²SCAN", "program": "dft", "energy_above_hull_meV_per_atom": 53, "magnetic_order": "antiferromagnetic"}, "notes_on_the_results": {"notes": ["With 2% less and more volume (steps of 0.02 in ln V), and the shape and atoms relaxed, in the same magnetic order, the pressure changes by +2.11 and −1.90 GPa, which is a bulk modulus of 100 GPa. Each 1% of volume changes a by 0.34% and c by 0.31%.", "The integral of the spin density's size, which is 0.65 μB per atom, changes by −1.38% when squeezed and by +1.27% when stretched, so d ln m/d ln V is 0.66.", "The remaining notes are on the crystal's structure and ground state.", "In its magnetic order, a distortion strains the crystal by up to 0.8% and shifts atoms by up to 0.01 Å, which is averaged out in the structure that is given."]}, "run_times": {"this_property": ["r²SCAN relaxation in a fixed cell, 7 runs (10 atoms, 540 k-points, spin-polarised): from 69 s (2 steps) to 98 s (3 steps) on 16 vCPUs (AMD EPYC), summing to 10 min."]}}